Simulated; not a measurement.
{"formula": "Tl2Cu2PuTe4", "space_group": "C2/m", "property": "relaxed structure and formation energy", "method": {"name": "r²SCAN+rVV10", "program": "dft", "known_error": "On compounds of Pa to Cm in our tests, with or without rVV10, it missed over 50 measured formation enthalpies by 0.07 to 0.08 eV per atom and 147 volumes by 2.2% on average."}, "notes": ["A learned potential took the relaxation's first steps, and DFT finished it. No distortion of lower symmetry was looked for, except any that an order of spins or orbitals brings, so the crystal may be unstable against one.", "The values with spin–orbit coupling rest on a further run, with no atom moved and the spins started along c. All the others leave it out. With Pa to Cm we haven't tested the coupling's effect on the formation energy against measurement, and it can differ much between functionals and between programs.", "The hull is built from a list of measured and predicted phases of these elements, in the same method. Most of those were relaxed by a learned potential and then loosely by DFT, which in a few left the potential's cell as it was.", "In our tests the cohesive energies of 22 transition metals missed by 0.4 eV per atom on average, and a compound carries its elements' errors in proportion.", "In our tests the cohesive energies of Th to Cm missed by up to 1 eV per atom.", "Without spin–orbit coupling, which lowers free atoms of Tl, Pb, Bi and Po, the cohesive energy is too high.", "The density takes Pu's mass number as 244.", "A label such as Te1 counts that element's sites, in the structure's order.", "The formation energy is relative to hcp Tl, fcc Cu, distorted δ-Pu (not its usual form, antiferromagnetic in r²SCAN+rVV10, unlike the real metal) and trigonal Te.", "Our list of phases has no other structure of this formula, so none was compared.", "A partly filled 5f shell has several states in r²SCAN, and a calculation can end in one that is up to 0.1 eV per atom above the lowest, with another gap and another ranking of the magnetic orders. In our tests, r²SCAN's volumes for metals with moments on plutonium ran from 6% too small to 10% too large.", "The moments on plutonium are the spins alone, without the orbital moment, which opposes the spin and is usually as large or larger. The real moments on plutonium, and their order, may be quite different, and in many such metals they vanish. With five 5f electrons plutonium's real moment is about 1 μB at most, and with six it is zero, so a larger spin here doesn't mean a larger real moment.", "Plutonium has no stable isotope, so this crystal is radioactive.", "r²SCAN+rVV10 can give a metal moments that are too large, or that the real one lacks, and can choose the wrong order."], "caution": "Some of these results are doubtful; see the notes after them.", "structure": {"cell": {"a": 15.601, "b": 4.248, "c": 8.355, "beta": 109.61}, "sites": [["Tl", "4i", 0.1334, 0, 0.5566], ["Cu", "4i", 0.3128, 0, 0.0059], ["Pu", "2a", 0, 0, 0], ["Te", "4i", 0.2048, 0, 0.1907], ["Te", "4i", 0.4739, 0, 0.2432]], "relaxed_in": "r²SCAN+rVV10", "before_relaxation": {"source": "a calculated one from the Alexandria database", "space_group": "C2/m", "cell": {"a": 15.754, "b": 4.261, "c": 8.521, "beta": 108.92}, "sites": [["Tl", "4i", 0.1331, 0, 0.5625], ["Cu", "4i", 0.3134, 0, 0.0075], ["Pu", "2a", 0, 0, 0], ["Te", "4i", 0.2033, 0, 0.1882], ["Te", "4i", 0.4743, 0, 0.2399]]}}, "values": {"formation_energy_eV_per_atom": -0.553, "energy_above_hull_meV_per_atom": 13, "cohesive_energy_eV_per_atom": 3.52, "band_gap_eV": 0.0, "states_at_fermi_level_per_eV_per_atom": 0.22, "unenhanced_sommerfeld_coefficient_mJ_per_K2_per_mol_of_atoms": 0.53, "density_g_per_cm3": 8.22, "volume_Å3_per_atom": 28.98, "magnetic_order": "antiferromagnetic", "kind_of_order_is_decided_in_this_method": true, "net_moment_μB_per_formula_unit": 0.0, "formation_energy_with_spin_orbit_eV_per_atom": -0.522, "band_gap_with_spin_orbit_eV": 0.0, "states_at_fermi_level_with_spin_orbit_per_eV_per_atom": 0.28, "dimensions_of_bonding": 3, "is_polar": false, "nearest_neighbours_Å": {"Cu–Te": 2.63, "Pu–Te": 3.05, "Tl–Te": 3.43}, "neighbours": {"Tl": "7 Te at 3.43 to 3.63 Å", "Cu": "4 Te (1 at 2.63 and 3 at 2.64 Å) and 2 Cu at 2.87 Å [CuTe₄ tetrahedron, angles 101 to 114°]", "Pu": "6 Te (2 at 3.05 and 4 at 3.06 Å) [PuTe₆ octahedron]", "Te1": "3 Cu at 2.64 Å, 1 Pu at 3.05 Å and 3 Tl (2 at 3.43 and 1 at 3.59 Å)", "Te2": "1 Cu at 2.63 Å, 2 Pu at 3.06 Å and 4 Tl (2 at 3.46 and 2 at 3.63 Å)"}, "shortest_distances_of_other_pairs_Å": {"Cu–Pu": 3.62, "Tl–Cu": 3.86, "Tl–Tl": 3.95}, "lowest_mixture_of_other_formulas": [{"formula": "TlCu2Te2", "space_group": "I4/mmm", "share_of_atoms": 0.556, "formation_energy_eV_per_atom": -0.184, "structure_is_from": "the Materials Project"}, {"formula": "TlPuTe2", "space_group": "R-3m", "share_of_atoms": 0.444, "formation_energy_eV_per_atom": -1.043, "structure_is_from": "Alexandria"}], "energy_above_that_mixture_meV_per_atom": 13}, "notes_on_the_results": {"notes": ["The states at the Fermi level are averaged over about 0.1 eV. Its bands overlap so little that this average may be what gives it most of them, so they and the Sommerfeld coefficient are only rough.", "Through its 7 Te, Tl shares faces with 3 Tl and 1 Pu, edges with 4 Tl, 3 Cu and 1 Pu, and corners with 7 Cu and 6 Pu. Through its 4 Te, Cu shares edges with 3 Tl, 2 Cu and 2 Pu, and corners with 7 Tl, 2 Cu (Cu–Te–Cu 107°) and 1 Pu. Through its 6 Te, Pu shares faces with 2 Tl, edges with 2 Tl, 4 Cu and 2 Pu, and corners with 12 Tl and 2 Cu.", "In its magnetic order, a distortion shifts atoms by up to 0.04 Å, which is averaged out in the structure that is given.", "It has no gap, as the valence and conduction bands overlap, by at least 0.05 eV. DFT can miss strong correlation in the 5f bands of plutonium, so the real states at the Fermi level may be quite different.", "With spin–orbit coupling it has no gap, as the valence and conduction bands overlap by at least 0.05 eV. Without it there is none, as they overlap by at least 0.05 eV. The two overlaps come from different k-points, so a change in them needn't all be the coupling's."]}, "run_times": {"relaxation_and_ground_state": ["The learned potential PET-OMat, first guess at the structure, which DFT may not use (9 atoms): 10 s on 4 vCPUs (AMD EPYC).", "r²SCAN+rVV10 single point (9 atoms, 36 k-points, spin-polarised): 2.7 min on 4 vCPUs (Intel Xeon).", "r²SCAN+rVV10 single point, 11 runs (spin-polarised, light settings): from 57 s (9 atoms, 192 k-points) to 7.2 min (36 atoms, 90 k-points) on 16 vCPUs, summing to 32 min.", "r²SCAN+rVV10 relaxation, 3 runs (spin-polarised): from 3.8 min (9 atoms, 432 k-points, 2 steps) to 16 min (18 atoms, 180 k-points, 3 steps) on 16 vCPUs (Intel Xeon), summing to 28 min.", "r²SCAN+rVV10 relaxation (18 atoms, 80 k-points, spin-polarised, 11 steps): 70 min on 32 vCPUs (Intel Xeon).", "r²SCAN+rVV10 relaxation, with its SCF unconverged (18 atoms, 80 k-points, spin-polarised): 6.7 min on 16 vCPUs (Intel Xeon).", "r²SCAN+rVV10 single point with band energies, 2 runs (18 atoms, 180 k-points, spin-polarised): 18 min (bands at 277 k-points) and 19 min (bands at 44 k-points) on 32 vCPUs (Intel Xeon).", "r²SCAN+rVV10 single point with density of states (18 atoms, 36 k-points, 288-point k-mesh for the density of states, spin-polarised): 5.8 min on 16 vCPUs (Intel Xeon).", "r²SCAN+rVV10+SOC single point with density of states, with its SCF unconverged (18 atoms, 36 k-points, 288-point k-mesh for the density of states): 47 min on 16 vCPUs (Intel Xeon).", "r²SCAN+rVV10+SOC single point with density of states (18 atoms, 36 k-points, 288-point k-mesh for the density of states): 49 min on 32 vCPUs (Intel Xeon).", "r²SCAN+rVV10+SOC single point with band energies, with its SCF unconverged, 2 runs (18 atoms, 36 k-points, bands at 14 k-points): 25 to 72 min each on 16 vCPUs (Intel Xeon).", "r²SCAN+rVV10+SOC single point with band energies (18 atoms, 36 k-points, bands at 14 k-points): 43 min on 32 vCPUs (Intel Xeon).", "Together these used 164 vCPU-hours."]}}